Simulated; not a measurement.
{"formula": "MgTi2O4", "space_group": "P1", "property": "band gap", "method": {"name": "HSE06, without phonons or spin–orbit coupling", "program": "dft", "known_error": "In our tests on seven magnetic oxides of Ti or V, HSE06's gap was 0.9 to 2.2 eV wider than the measured one."}, "notes": ["The least direct gap is taken within one spin.", "HSE06 can hold up moments and open a false gap in a compound that is really a metal, as many with one d electron or a mixed valence are.", "Coordinates of k are in the reciprocal axes of the conventional cell.", "The remaining notes are on the crystal's structure and ground state.", "r²SCAN+U can choose the wrong magnetic order, or give one to a crystal that really has none.", "A U can give moments to a compound with one d electron that really has none, as it does the metal SrVO₃, and VO₂, whose ions really pair.", "With a U, an order of the d orbitals can distort a crystal far more than it really does."], "caution": "The crystal's structure or ground state is in some doubt; see the notes after the results.", "values": {"band_gap_eV": 1.46, "gap_type": "indirect", "valence_top_at": "zone-boundary point k = (0, 0.5, 0.5)", "conduction_bottom_at": "zone-boundary point k = (0, 0, 0.5)", "least_direct_gap_eV": 1.65, "least_direct_gap_at": "zone-boundary point k = (0.5, 0.5, 0.5)", "sizes_of_the_largest_moments_within_atomic_spheres_μB": {"Ti": 0.71}}, "structure": {"cell": {"a": 6.029, "b": 6.053, "c": 14.862, "alpha": 89.86, "beta": 89.87, "gamma": 60.17}, "sites": [["Mg", "1a", 0, 0, 0], ["Mg", "1a", 0.0014, 0.9959, 0.754], ["Mg", "1a", 0.3348, 0.3259, 0.7114], ["Mg", "1a", 0.3392, 0.3273, 0.0853], ["Mg", "1a", 0.3438, 0.3231, 0.3349], ["Mg", "1a", 0.6748, 0.656, 0.4166], ["Ti", "1a", 0.0061, 0.4982, 0.8756], ["Ti", "1a", 0.0121, 0.9879, 0.3756], ["Ti", "1a", 0.171, 0.1587, 0.5437], ["Ti", "1a", 0.1707, 0.6582, 0.5425], ["Ti", "1a", 0.334, 0.8276, 0.2112], ["Ti", "1a", 0.4959, 0.4957, 0.875], ["Ti", "1a", 0.497, 0.0035, 0.8769], ["Ti", "1a", 0.6651, 0.6681, 0.0433], ["Ti", "1a", 0.671, 0.6558, 0.668], ["Ti", "1a", 0.6733, 0.155, 0.5423], ["Ti", "1a", 0.84, 0.3315, 0.2078], ["Ti", "1a", 0.8438, 0.8254, 0.21], ["O", "1a", 0.0129, 0.9755, 0.618], ["O", "1a", 0.02, 0.4804, 0.6237], ["O", "1a", 0.1637, 0.6757, 0.2922], ["O", "1a", 0.1682, 0.6398, 0.7966], ["O", "1a", 0.1742, 0.1394, 0.2876], ["O", "1a", 0.1872, 0.1657, 0.7991], ["O", "1a", 0.3139, 0.8395, 0.4588], ["O", "1a", 0.3324, 0.3383, 0.4687], ["O", "1a", 0.3331, 0.3315, 0.9538], ["O", "1a", 0.3572, 0.8091, 0.9548], ["O", "1a", 0.4852, 0.0115, 0.6234], ["O", "1a", 0.5062, 0.5147, 0.1326], ["O", "1a", 0.5066, 0.4671, 0.6204], ["O", "1a", 0.5176, 0.9657, 0.1258], ["O", "1a", 0.6448, 0.1888, 0.7981], ["O", "1a", 0.6643, 0.6689, 0.7972], ["O", "1a", 0.6794, 0.6671, 0.2838], ["O", "1a", 0.7071, 0.156, 0.2924], ["O", "1a", 0.8136, 0.8304, 0.9545], ["O", "1a", 0.8237, 0.3659, 0.9588], ["O", "1a", 0.8378, 0.8476, 0.4646], ["O", "1a", 0.86, 0.3023, 0.4643], ["O", "1a", 0.983, 0.4973, 0.1316], ["O", "1a", 0.9944, 0.9914, 0.1347]], "relaxed_in": "r²SCAN+U (U = 1.4 eV on Ti)", "starting_structure": "a calculated one from the Alexandria database"}, "ground_state": {"method": "r²SCAN+U", "program": "dft", "energy_above_hull_meV_per_atom": 13, "band_gap_eV": 0.63, "magnetic_order": "ferromagnetic", "kind_of_order_is_decided_in_this_method": false}, "notes_on_the_results": {"notes": ["Both edges belong to the majority spin.", "The remaining notes are on the crystal's structure and ground state.", "The crystal's relaxation began in space group P3m1 with 42 atoms in the primitive cell, and didn't keep that symmetry.", "The crystal lies 13 meV per atom above another structure of this formula, one from the Materials Project in space group P4_1.", "The magnetic order is undecided, since the runs disagree on how the lowest states rank.", "The magnetic order is in doubt, since the runs that ranked the orders may have filled the orbitals differently."]}, "run_times": {"this_property": ["HSE06 single point with band energies (42 atoms, 24 k-points, bands at 5 k-points, spin-polarised): 3.5 min on 32 vCPUs (AMD EPYC)."]}}